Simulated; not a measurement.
{"formula": "Ag5Cl7", "space_group": "P-1", "property": "relaxed structure and formation energy", "method": {"name": "r²SCAN+rVV10", "program": "dft"}, "notes": ["The hull is built from a list of measured and predicted phases of these elements, in the same method. Most of those were relaxed by a learned potential and then loosely by DFT, which in a few left the potential's cell as it was.", "In our tests the cohesive energies of 22 transition metals missed by 0.4 eV per atom on average, and a compound carries its elements' errors in proportion.", "The states at the Fermi level are averaged over about 0.1 eV.", "A label such as Ag1 counts that element's sites, in the structure's order.", "The formation energy is relative to fcc Ag and Cl₂ molecules."], "caution": "Some of these results are doubtful; see the notes after them.", "values": {"formation_energy_eV_per_atom": -0.646, "energy_above_hull_meV_per_atom": 5, "cohesive_energy_eV_per_atom": 2.73, "band_gap_eV": 0.0, "states_at_fermi_level_per_eV_per_atom": 0.31, "unenhanced_sommerfeld_coefficient_mJ_per_K2_per_mol_of_atoms": 0.73, "density_g_per_cm3": 5.06, "volume_Å3_per_atom": 21.55, "magnetic_order": "none", "dimensions_of_bonding": 3, "is_polar": false, "nearest_neighbours_Å": {"Ag–Cl": 2.48}, "neighbours": {"Ag1 and Ag3": "6 Cl (4 at 2.48 to 2.58 and 2 at 2.90 to 2.98 Å) [AgCl₆ octahedron, uneven bonds, angles 84 to 99°]", "Ag2": "6 Cl at 2.65 to 2.87 Å [AgCl₆ octahedron, angles 77 to 124°]", "Cl1": "4 Ag (2 at 2.49 and 2 at 2.90 Å, the nearest two 180° apart)", "Cl2": "4 Ag at 2.51 to 2.86 Å", "Cl3": "4 Ag at 2.54 to 2.93 Å", "Cl4": "5 Ag at 2.48 to 2.98 Å"}, "shortest_distances_of_other_pairs_Å": {"Ag–Ag": 3.72}, "lowest_mixture_of_other_formulas": [{"formula": "Ag3Cl4", "space_group": "P-1", "share_of_atoms": 0.778, "formation_energy_eV_per_atom": -0.66, "structure_is_by_analogy": true}, {"formula": "Ag3Cl5", "space_group": "C2/m", "share_of_atoms": 0.222, "formation_energy_eV_per_atom": -0.621, "structure_is_by_analogy": true}], "energy_above_that_mixture_meV_per_atom": 5}, "structure": {"cell": {"a": 3.824, "b": 6.376, "c": 11.447, "alpha": 71.94, "beta": 79.01, "gamma": 80.02}, "sites": [["Ag", "1a", 0, 0, 0], ["Ag", "2i", 0.2095, 0.3782, 0.1785], ["Ag", "2i", 0.3142, 0.231, 0.5764], ["Cl", "1b", 0, 0, 0.5], ["Cl", "2i", 0.1833, 0.9543, 0.7857], ["Cl", "2i", 0.3644, 0.5054, 0.3602], ["Cl", "2i", 0.3474, 0.3205, 0.9431]], "relaxed_in": "r²SCAN+rVV10", "before_relaxation": {"source": "a calculated one from the Alexandria database", "space_group": "P-1", "cell": {"a": 3.793, "b": 6.703, "c": 12.452, "alpha": 83.44, "beta": 86.97, "gamma": 76.41}, "sites": [["Ag", "1a", 0, 0, 0], ["Ag", "2i", 0.2908, 0.4476, 0.1548], ["Ag", "2i", 0.376, 0.2468, 0.5592], ["Cl", "1b", 0, 0, 0.5], ["Cl", "2i", 0.1085, 0.8277, 0.8291], ["Cl", "2i", 0.2302, 0.5459, 0.3651], ["Cl", "2i", 0.3063, 0.2875, 0.9106]]}}, "notes_on_the_results": {"notes": ["DFT reaches this structure both by itself and after a learned potential has taken the relaxation's first steps. No distortion of lower symmetry was looked for, except any that an order of spins or orbitals brings, so the crystal may be unstable against one.", "The crystal's relaxation moved far from the starting structure.", "Through its 6 Cl, Ag1 shares edges with 8 Ag, and corners with 6 Ag (Ag–Cl–Ag 132 to 164°). Through its 6 Cl, Ag2 shares edges with 7 Ag, and corners with 7 Ag (Ag–Cl–Ag 101 to 164°). Through its 6 Cl, Ag3 shares edges with 5 Ag, and corners with 8 Ag (Ag–Cl–Ag 101 to 180°).", "Another structure of this formula, one from Alexandria in space group P-1 too but with its atoms arranged differently, lies 10 meV per atom above the crystal.", "No lower state came from starting with parallel or opposed spins.", "By the formula's charges, there are holes on its Ag or its anions, which r²SCAN+rVV10 may spread too far. So the real crystal may have moments or a gap, as most other salts with such holes do in our calculations."], "on_the_method": {"known_error": "On compounds with a large volume per atom in our tests, it missed measured formation enthalpies by 0.06 eV per atom and volumes by 1.7% on average. Its competing phases and elements may have used any of our builds. Put on one zero, their energies agreed within 0.13 meV per atom in nine of ten, but about one magnetic run in fifty ended in another state."}}, "run_times": {"relaxation_and_ground_state": ["The learned potential PET-MAD, first guess at the structure, which DFT may not use (12 atoms): 14 s on 4 vCPUs (Intel Xeon).", "r²SCAN+rVV10 single point, 19 runs: from 9 s (12 atoms, 80 k-points, light settings) to 81 s (12 atoms, 416 k-points) on 4 vCPUs, summing to 11 min.", "r²SCAN+rVV10 single point, 4 runs (spin-polarised, light settings): from 9 s (12 atoms, 80 k-points) to 28 s (24 atoms, 48 k-points) on 16 vCPUs (AMD EPYC), summing to 68 s.", "r²SCAN+rVV10 relaxation, 2 runs (12 atoms, 160 k-points, spin-polarised, 15 steps): 86 to 88 s each on 16 vCPUs (AMD EPYC).", "r²SCAN+rVV10 relaxation, 3 runs (12 atoms): from 47 s (64 k-points, spin-polarised, 2 steps) to 56 s (56 k-points, spin-polarised, 9 steps) on 4 vCPUs, summing to 2.6 min.", "r²SCAN+rVV10 relaxation, 3 runs (12 atoms): from 4 s (162 k-points, 4 steps) to 10 s (168 k-points, spin-polarised, 15 steps) on one H100 GPU, summing to 22 s.", "r²SCAN+rVV10 single point with band energies (12 atoms, 180 k-points, bands at 502 k-points): 3 s on one H100 GPU.", "Together these used 2.0 vCPU-hours and 26 s of an H100."]}}